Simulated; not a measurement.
{"formula": "SnSbSe3", "space_group": "P2_1/m", "property": "orbital make-up of the electronic states", "method": {"name": "r²SCAN+rVV10, with Löwdin's projections of the states", "program": "our DFT code", "known_error": "In our tests on 61 crystals, our DFT code and VASP agreed within 0.05 eV on a centre and 1 point on a share nine times in ten, but another choice of orbitals often changes a share by 10 to 60% of itself, and typically moves a centre by 0.1 eV, or by 0.3 for an early metal's d and 0.7 for a metal's p."}, "notes": ["Our DFT code projects the states on free atoms' orbitals, made orthogonal by Löwdin's method, and our own script averages over energy, so counts and shares are approximate.", "A shell's centre is the mean energy of the middle 80% of its filled states, over all its element's atoms, and its marks are the means around their 10% and 90% points. Its count includes its share of the bonds, so a formally empty shell has one too.", "Energies are from the Fermi level, and states are counted down to −17 eV. A shell may have gaps between its marks, so its centre is a mean and needn't be a level. Weight in a distant band can pull a mark far out, and the centre too.", "Densities of states are of both spins, and are converged to about 5%, except beside narrow peaks and in dips. Those at the Fermi level are averaged over about 0.1 eV, so beside a steep edge they take in its tail.", "The rest of the states lies in shells that aren't named, such as most elements' outer s, or in no orbital, as between the atoms.", "These states are calculated without spin–orbit coupling, which would split Sb 5p, Se 4p and Sn 5p."], "caution": "The crystal's structure or ground state is in some doubt; see the notes after the results.", "structure": {"cell": {"a": 6.93, "b": 3.993, "c": 9.661, "beta": 90.39}, "sites": [["Sn", "2e", 0.0813, 0.25, 0.1878], ["Sb", "2e", 0.4135, 0.25, 0.8027], ["Se", "2e", 0.0792, 0.25, 0.6496], ["Se", "2e", 0.4161, 0.25, 0.3517], ["Se", "2e", 0.7504, 0.25, 0.9983]], "relaxed_in": "r²SCAN+rVV10", "starting_structure": "a calculated one from the Alexandria database"}, "values": {"filled_shells": {"Sn 5s": {"electrons_per_atom": 1.6, "centre_eV": -6.64, "lower_mark_eV": -10.9, "upper_mark_eV": -0.6}, "Sn 5p": {"electrons_per_atom": 1.9, "centre_eV": null, "lower_mark_eV": null, "upper_mark_eV": -2.1}, "Sb 5s": {"electrons_per_atom": 1.9, "centre_eV": -8.77, "lower_mark_eV": -13.0, "upper_mark_eV": -1.4}, "Sb 5p": {"electrons_per_atom": 2.5, "centre_eV": null, "lower_mark_eV": null, "upper_mark_eV": -2.1}, "Se 4p": {"electrons_per_atom": 4.4, "centre_eV": -3.16, "lower_mark_eV": -6.4, "upper_mark_eV": -1.1}}, "states_at_the_fermi_level_per_eV_per_atom": 0.47, "mean_states_per_eV_per_atom_in_ranges_from_the_fermi_level": {"−1.5 to 0 eV": 0.33, "−0.3 to 0 eV": 0.52, "0 to 0.3 eV": 0.37, "0 to 1.5 eV": 0.18}, "shares_at_the_fermi_level_percent": {"Se 4p": 61, "Sn 5s": 21, "Sb 5s": 5, "Sb 5p": 5, "Sn 5p": 3, "the rest": 4}, "states_at_the_fermi_level_per_eV_per_atom_of_its_element": {"Sn 5s": 0.5, "Sn 5p": 0.067, "Sb 5s": 0.13, "Sb 5p": 0.13, "Se 4p": 0.48}}, "ground_state": {"method": "r²SCAN+rVV10", "program": "our DFT code", "energy_above_hull_meV_per_atom": 45, "magnetic_order": "none"}, "notes_on_the_results": {"notes": ["Part of Sn 5p lies far down, among the s bands, which pull its lower mark down to −13.7 eV, and can pull its centre too, which comes out at −5.15 eV, so neither is given as a value.", "Part of Sb 5p lies far down, among the s bands, which pull its lower mark down to −11.6 eV, and can pull its centre too, which comes out at −4.64 eV, so neither is given as a value.", "Within 1.5 eV of the Fermi level the density of states, per eV and atom and averaged over about 0.1 eV, is highest (0.54) at −0.10 eV. It stays above half of that from −0.38 to +0.47 eV. Unaveraged, it is under 0.002, as in a gap or a very light band, from about +0.69 to +0.99 eV.", "The remaining notes are on the crystal's structure and ground state.", "Learned potentials relaxed some other structures of this formula and put them higher, and DFT didn't calculate them, so one may still be lower."]}, "run_times": {"this_property": ["Our DFT code, r²SCAN+rVV10 single point with density of states (10 atoms, 180 k-points, 1,190-point k-mesh for the density of states): 49 s on 16 vCPUs (AMD EPYC)."]}}